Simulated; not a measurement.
{"material": "amorphous In₅₆Zn₄₄ oxide", "nominal_atomic_percent": {"In": 24.56, "O": 56.14, "Zn": 19.3}, "how_its_cells_were_made": "The learned potential PET-MAD-S 1.6 cooled 6 melts of about 98 atoms (starting temperature 3000 to 3500 K) at 68 to 200 K/ps, with its pressure corrected to DFT's, to 45% of their starting temperature, and then to 300 K in a few ps. VASP, in r²SCAN+rVV10 without spin, then relaxed each glass's atoms and volume at 0 K. Springs kept the hot anions from pairing. So fast a quench leaves more disorder than a real glass has, and the composition may really crystallise or unmix.", "cell": "Number 5 of 6. One cell's values scatter about the glass's.", "atoms_in_the_cell": {"In": 24, "O": 55, "Zn": 19}, "structure": {"method": "A learned potential's quench, last relaxed in r²SCAN+rVV10 by our DFT code.", "cubic_cell_side_angstrom": 10.877, "positions_angstrom": {"In": [[4.41, 2.1, 3.09], [8.02, 6.46, 10.67], [10.31, 0.91, 9.7], [6.59, 10.01, 3.71], [1.71, 9.16, 10.4], [3.69, 6.62, 8.66], [5.42, 9.4, 8.34], [7.89, 1.72, 3.48], [9.75, 8.5, 7.69], [3.69, 8.58, 3.12], [8.99, 7.0, 4.66], [2.04, 8.73, 7.4], [9.55, 4.41, 2.74], [1.72, 3.71, 8.68], [0.36, 6.33, 10.61], [4.9, 10.48, 0.89], [1.56, 6.16, 5.48], [9.7, 9.61, 1.65], [7.36, 1.69, 0.33], [1.91, 0.6, 1.71], [0.46, 9.32, 4.61], [6.6, 7.15, 2.55], [5.87, 4.23, 8.46], [0.4, 0.64, 6.89]], "O": [[9.33, 0.98, 7.75], [3.02, 4.91, 4.59], [8.7, 6.94, 6.69], [8.79, 2.54, 9.85], [7.69, 9.39, 8.1], [5.72, 2.68, 10.11], [6.02, 10.66, 10.03], [8.87, 4.12, 6.67], [10.8, 4.64, 9.34], [6.11, 0.98, 2.15], [10.63, 5.49, 4.37], [6.37, 3.1, 4.2], [7.86, 5.46, 3.63], [9.51, 2.82, 4.16], [10.08, 8.14, 3.31], [7.08, 0.55, 5.23], [0.33, 8.18, 0.82], [0.48, 7.74, 6.35], [1.87, 7.15, 9.44], [7.2, 8.1, 4.3], [8.45, 10.67, 2.95], [1.93, 10.28, 5.99], [0.45, 10.77, 3.06], [5.98, 5.34, 6.44], [5.63, 7.39, 8.68], [2.16, 2.35, 2.95], [4.89, 0.2, 7.28], [3.74, 1.31, 1.03], [4.66, 6.71, 3.47], [1.92, 7.87, 3.93], [3.97, 2.02, 5.18], [2.31, 3.56, 10.65], [6.46, 5.83, 1.01], [1.04, 1.74, 8.56], [2.98, 9.54, 1.3], [8.79, 0.07, 0.08], [9.62, 7.11, 9.3], [3.39, 9.19, 8.97], [9.6, 5.5, 0.89], [6.54, 2.51, 7.51], [0.81, 2.1, 5.47], [4.44, 10.27, 4.1], [7.92, 3.1, 1.78], [5.58, 8.93, 2.06], [0.67, 0.0, 0.21], [10.7, 2.98, 1.62], [1.71, 5.7, 1.68], [0.44, 9.7, 8.56], [8.05, 8.34, 0.73], [1.32, 4.43, 6.73], [3.84, 4.57, 8.57], [7.53, 5.34, 8.95], [3.3, 7.12, 6.62], [9.9, 9.97, 6.01], [4.53, 3.9, 1.99]], "Zn": [[7.79, 9.53, 10.09], [4.08, 3.1, 0.17], [5.82, 1.96, 5.81], [10.52, 3.74, 5.72], [9.91, 3.7, 10.86], [7.36, 4.41, 5.33], [4.54, 5.99, 5.35], [5.49, 1.32, 8.73], [3.41, 5.37, 2.68], [6.97, 6.75, 7.45], [8.17, 10.75, 6.63], [6.43, 4.26, 2.2], [8.48, 2.69, 7.91], [0.71, 7.11, 2.52], [0.22, 1.79, 3.6], [3.69, 0.15, 5.7], [9.42, 5.43, 8.08], [2.41, 3.2, 5.31], [1.6, 3.71, 1.54]]}}, "density": {"method": "The volume that VASP's r²SCAN+rVV10 gave after the learned potential's quench.", "known_error": "It was 4% from the measured density (root mean square) in 45 oxide glasses and dense films.", "g_per_cm3": 6.29}, "thermal_conductivity": {"method": "Calculated by the harmonic theory of Allen and Feldman, in r²SCAN+rVV10 without spin, by our plane-wave PAW DFT code. That relaxed the cell's atoms again at its volume, to 0.003 eV/Å, and found its force constants by perturbation theory, at 500 eV and Γ. They were interpolated to 4×4×4 wavevectors, with the long-ranged forces of the Born charges. A mode's diffusivity sums its couplings to the others by the heat flux, and we gave that sum's delta function a Gaussian's standard deviation of 0.97 meV, which is four spacings of the lower half of the modes. The modes have Bose–Einstein statistics, and the structure is frozen at every temperature. Anharmonicity, the long free paths of sound waves, any electrons' heat and a film's interfaces are left out.", "known_error": "It usually reads low, and it failed its check on films. For about 55 bulk oxide glasses at room temperature, it gave a median 0.8 of the measured value, and 0.65 to 1.1 for eight in ten. About a quarter of those were measured as diffusivities, which we multiplied by our own heat capacities. For 19 oxide and nitride films the median was 0.8 too, but that range was 0.5 to 1.6, and it predicted the changes between one laboratory's films no better than assuming none. In–Zn and In–Ga–Zn oxides read 0.45 to 0.75, and no oxide of Hf or Zr could be checked. Other temperatures are nearly unchecked, and the cold values can be much lower still, as Si₃N₄'s was at 100 K.", "at_300_k_w_per_m_k": 0.78, "along_x_y_and_z_at_300_k_w_per_m_k": [0.811, 0.784, 0.746], "by_temperature_w_per_m_k": {"100 K": 0.462, "150 K": 0.593, "200 K": 0.682, "250 K": 0.741, "300 K": 0.78, "400 K": 0.828, "500 K": 0.853, "600 K": 0.867}}, "dielectric_response": {"method": "Perturbation theory in r²SCAN+rVV10 by our DFT code, on a shifted 2×2×2 mesh, with the ions' part from the harmonic modes at Γ. One soft mode can dominate that part in a cell.", "known_error": "These weren't themselves checked against measurements. In 356 oxide cells both constants were a median 2% above those of a method in VASP, whose static constant erred by about 25% against measured oxides. That one was 1.6 to 1.8 times too high for five of nine films with much La or Zr, and only 0.4 to 0.6 of the four highest measured constants, those of Nb₂O₅, SrTa₂O₆, LaLuO₃ and a bismuth borate.", "electronic_dielectric_constant": 4.45, "static_dielectric_constant": 14.3, "mean_born_charges_e": {"In": 3.19, "O": -2.12, "Zn": 2.12}}, "notes_on_the_results": {"remarks": ["1 of the 6 melts showed Bragg peaks at first, and ended amorphous only when cooled again, faster."]}, "run_times": ["r²SCAN+rVV10 relaxation, perturbation theory with a field and Allen–Feldman sums in our DFT code (98 atoms): 638 s on 16 vCPUs (AMD EPYC)."]}